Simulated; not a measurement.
{"conductor": "PtSi (MnP type)", "space_group": "Pnma (62)", "atoms_in_the_bare_cut's_repeat": "Pt2Si2", "nominal_thickness_nm_at_r²SCAN's_lattice": 0.18, "series": ["The (010) films of PtSi (MnP type)"], "about": "The ballistic conductance counts the channels that are open along the current, with the atoms at rest. It's the most that this perfect periodic structure could pass, with ideal contacts, and isn't a resistivity: a real line conducts far less once it's longer than a mean free path, and roughness can scatter its surface's states most.", "method": "Plane-wave PAW DFT in VASP, in r²SCAN, PBEsol, RPBE and PBEsol+SOC, at 450 eV, with the datasets Si and Pt, about 15 Å of vacuum and no dipole correction. The structure is r²SCAN's, and in PBEsol and RPBE it's scaled evenly to that method's own bulk volume, without being relaxed again. PBEsol+SOC adds spin–orbit coupling to PBEsol's converged potential, without further self-consistency. The self-consistent run, which gives the work function, has a Gaussian smearing of 0.06 eV, and k-points that span 60 Å or more. In its fixed potential we took the bands and their slopes at 139 k-points in r²SCAN, on a mesh that is 2 times as fine near the Fermi level. Our own script then continued each level linearly across its cell of that mesh, found the chemical potential at 300 K, and averaged the number of open channels over the electrons' energies. The bulk's values are calculated likewise, along the same direction. The nominal thickness is that of a layer that holds the conductor's atoms at the bulk's mean volume for an atom. The excess energy is at 0 K, over as much of the bulk crystal as its atoms make. 1 fΩ m² is 10⁻¹⁵ Ω m², and one quantum is 77.5 µS.", "structure_found_by": "It's a flat cut through the crystal. It keeps r²SCAN's bulk lattice along its plane, in the shortest repeat. PBEsol relaxed all its atoms, both as cut and from a shaken start with no symmetry. The shaken one ended no lower, to within 4 meV, so r²SCAN then relaxed the other. Longer repeats and other packings weren't searched, so it needn't be the lowest form, and a real film might reconstruct or break up. r²SCAN's relaxation has 0.1 eV of smearing, and k-points that span 40 Å or more. With those it also tried a start with parallel moments and one with mixed signs. No moment of 0.1 μB stayed that lowers the cell by 3 meV, so the final runs start with no spin.", "tests": "Our sums gave free electrons' exact conductance within 1% in one, two and three dimensions, but they can miscount at a node or a small gap, usually upwards, unless the mesh there is very fine. Several metals' bulk conductances are within about 1% of those that a second code, our DFT code, gave by another method, and CoSi's and CuAl2's within 3%. A finer mesh moved most tested bulks' by at most about 1%. In seven films, of Cu, Ru, Mo, NiAl, MoP, CoSi and NbAs, a cutoff of 600 eV, 5 Å more vacuum, denser k-points or a finer mesh for the bands moved r²SCAN's conductance by at most 1.1%, its excess energy by 0.4% and its work function by 0.03 eV (0.7%). ", "lab_check": "The conductance hasn't been checked against measurements. The work functions missed our check, on 24 clean faces of ten elements, in films of 1.5 nm or more, against Derry, Kern and Worth's recommended values (as arXiv:1902.07811 quotes them). On average r²SCAN's were 0.28 eV (5.9%) off, PBEsol's 0.20 eV (4.2%) and RPBE's 0.41 eV (8.7%), mostly too low, where our mark was 5%. Their changes between faces were 38 to 43% off, against a mark of 35%, though about 89% had the right sign.", "doubts": ["Some of these results are doubtful; see the notes after them."], "results": {"r²SCAN": {"ballistic_conductance_along": {"[100]": {"per_area_of_the_cross_section_per_fOhm_m2": 0.159, "the_bulk's_per_fOhm_m2": 0.456, "over_the_bulk's": 0.347, "quanta_with_the_chemical_potential_shifted_by_eV": {"-0.2": 1.48, "-0.1": 1.02, "+0.1": 0.497, "+0.2": 0.745}}, "[001]": {"per_area_of_the_cross_section_per_fOhm_m2": 0.137, "the_bulk's_per_fOhm_m2": 0.391, "over_the_bulk's": 0.35, "quanta_with_the_chemical_potential_shifted_by_eV": {"-0.2": 1.52, "-0.1": 0.989, "+0.1": 0.402, "+0.2": 0.59}}}, "density_of_states_at_the_chemical_potential_per_eV_and_atom_of_the_conductor": 0.27, "the_bulk's_density_of_states": 0.222, "work_function_eV": 4.93, "excess_energy_eV_per_atom": 1.75, "excess_energy_per_nominal_surface_J_m2": 1.68}, "PBEsol": {"lengths_scaled_by": 0.9954, "ballistic_conductance_along": {"[100]": {"in_quanta_of_2e2_over_h_per_nm_of_width": 0.995, "per_area_of_the_cross_section_per_fOhm_m2": 0.429, "the_bulk's_per_fOhm_m2": 0.45, "over_the_bulk's": 0.952, "quanta_with_the_chemical_potential_shifted_by_eV": {"-0.2": 1.7, "-0.1": 1.35, "+0.1": 0.672, "+0.2": 0.853}, "conductivity_over_the_bulk's_if_all_states_had_one_lifetime": 0.371}, "[001]": {"in_quanta_of_2e2_over_h_per_nm_of_width": 0.897, "per_area_of_the_cross_section_per_fOhm_m2": 0.386, "the_bulk's_per_fOhm_m2": 0.398, "over_the_bulk's": 0.971, "quanta_with_the_chemical_potential_shifted_by_eV": {"-0.2": 1.79, "-0.1": 1.37, "+0.1": 0.544, "+0.2": 0.674}}}, "density_of_states_at_the_chemical_potential_per_eV_and_atom_of_the_conductor": 0.558, "the_bulk's_density_of_states": 0.233, "work_function_eV": 4.97, "excess_energy_eV_per_atom": 1.9, "excess_energy_per_nominal_surface_J_m2": 1.84}, "RPBE": {"lengths_scaled_by": 1.0107, "ballistic_conductance_along": {"[100]": {"per_area_of_the_cross_section_per_fOhm_m2": 0.0974, "the_bulk's_per_fOhm_m2": 0.434, "over_the_bulk's": 0.224, "quanta_with_the_chemical_potential_shifted_by_eV": {"-0.2": 1.42, "-0.1": 0.916, "+0.1": 0.457, "+0.2": 0.736}}, "[001]": {"per_area_of_the_cross_section_per_fOhm_m2": 0.0799, "the_bulk's_per_fOhm_m2": 0.384, "over_the_bulk's": 0.208, "quanta_with_the_chemical_potential_shifted_by_eV": {"-0.2": 1.41, "-0.1": 0.838, "+0.1": 0.367, "+0.2": 0.579}}}, "density_of_states_at_the_chemical_potential_per_eV_and_atom_of_the_conductor": 0.189, "the_bulk's_density_of_states": 0.243, "work_function_eV": 4.77, "excess_energy_eV_per_atom": 1.399, "excess_energy_per_nominal_surface_J_m2": 1.31}, "PBEsol+SOC": {"lengths_scaled_by": 0.9954, "ballistic_conductance_along": {"[100]": {"in_quanta_of_2e2_over_h_per_nm_of_width": 0.961, "per_area_of_the_cross_section_per_fOhm_m2": 0.414, "the_bulk's_per_fOhm_m2": 0.451, "over_the_bulk's": 0.919, "quanta_with_the_chemical_potential_shifted_by_eV": {"-0.2": 1.63, "-0.1": 1.27, "+0.1": 0.707, "+0.2": 0.859}, "conductivity_over_the_bulk's_if_all_states_had_one_lifetime": 0.384}, "[001]": {"in_quanta_of_2e2_over_h_per_nm_of_width": 0.904, "per_area_of_the_cross_section_per_fOhm_m2": 0.389, "the_bulk's_per_fOhm_m2": 0.39, "over_the_bulk's": 1.0, "quanta_with_the_chemical_potential_shifted_by_eV": {"-0.2": 1.69, "-0.1": 1.26, "+0.1": 0.589, "+0.2": 0.678}, "conductivity_over_the_bulk's_if_all_states_had_one_lifetime": 0.463}}, "density_of_states_at_the_chemical_potential_per_eV_and_atom_of_the_conductor": 0.517, "the_bulk's_density_of_states": 0.242}}, "agreement_on_the_conductance_per_area": {"[100]": {"range_across_methods_as_percent_of_their_mean": 121, "it_is": "below the bulk's in every method"}, "[001]": {"range_across_methods_as_percent_of_their_mean": 125, "it_is": "within 3% of the bulk's in at least one method"}}, "inside_the_film": {"about": "In r²SCAN. The shares of the conductance along [100] weigh each state by its projections on the atoms' spheres, which favour d orbitals.", "layers": 1, "percent_of_the_conductance_by_layer_from_the_top": [["Pt2Si2", 100.0]]}, "structure_in_r²SCAN": {"repeat_A": [[5.6158, 0.0, 0.0], [0.0, 5.953, 0.0]], "currents'_directions": {"[100]": [1.0, 0.0, 0.0], "[001]": [0.0, -1.0, 0.0]}, "atoms_A": [["Pt", 3.007, -2.388, 7.5], ["Pt", 5.815, -0.589, 7.5], ["Si", 3.568, -0.214, 7.5], ["Si", 0.76, -2.763, 7.5]]}, "notes_on_the_results": {"doubts": ["As cut, this single layer is a row of separate chains, rather than a bonded sheet.", "An atom moved by 0.7 Å from the ideal cut, so this has partly rebuilt itself, and may no longer have the named faces or the crystal's packing.", "In r²SCAN and PBEsol the conductance changes by over half within 0.1 eV of the chemical potential, so a small error in the levels would move it much.", "In RPBE it has a gap, so only thermal carriers conduct, and their number is very unsure, as these functionals usually underestimate gaps. The work function is then counted from within that gap."]}, "run_times": ["r²SCAN relaxation of a bulk crystal, in VASP, 2 runs (8 atoms): 146 to 396 s each on 16 vCPUs (AMD EPYC).", "r²SCAN bands of a bulk crystal, in VASP (8 atoms): 696 s on 32 vCPUs (AMD EPYC).", "PBEsol relaxation of a bulk crystal, in VASP, 2 runs (8 atoms): 35 to 185 s each on 16 vCPUs (Intel Xeon).", "PBEsol bands of a bulk crystal, in VASP (8 atoms): 383 s on 32 vCPUs (Intel Xeon).", "RPBE relaxation of a bulk crystal, in VASP, 2 runs (8 atoms): 37 to 181 s each on 16 vCPUs (AMD EPYC, Intel Xeon).", "RPBE bands of a bulk crystal, in VASP (8 atoms): 431 s on 32 vCPUs (AMD EPYC).", "PBEsol bands with spin–orbit coupling of a bulk crystal, in VASP (8 atoms): 1,578 s on 32 vCPUs (AMD EPYC).", "PBEsol relaxation of a film, in VASP, 2 runs (4 atoms): 170 to 401 s each on 16 vCPUs (AMD EPYC).", "r²SCAN relaxation of a film, in VASP (4 atoms): 330 s on 16 vCPUs (AMD EPYC).", "r²SCAN single point of a film, in VASP, 2 runs (4 atoms): 147 to 366 s each on 16 vCPUs (AMD EPYC).", "r²SCAN bands of a film, in VASP (4 atoms): 420 s on 16 vCPUs (AMD EPYC).", "r²SCAN single point of a bulk crystal, in VASP (8 atoms): 255 s on 16 vCPUs (Intel Xeon).", "PBEsol bands of a film, in VASP (4 atoms): 325 s on 16 vCPUs (Intel Xeon).", "PBEsol single point of a bulk crystal, in VASP (8 atoms): 108 s on 16 vCPUs (Intel Xeon).", "RPBE bands of a film, in VASP (4 atoms): 297 s on 16 vCPUs (AMD EPYC).", "RPBE single point of a bulk crystal, in VASP (8 atoms): 213 s on 16 vCPUs (AMD EPYC).", "PBEsol bands with spin–orbit coupling of a film, in VASP (4 atoms): 938 s on 16 vCPUs (Intel Xeon)."]}